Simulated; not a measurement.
{"formula": "Ca2B5O9Cl·H2O", "space_group": "P1", "property": "electronic permittivity and Born charges", "method": {"name": "HSE06 perturbation theory, with the ions held, on the structure from r²SCAN", "program": "dft", "known_error": "In our tests of HSE06 on 19 crystals without moments, the electronic permittivity was typically 2% from the measured one, and at worst 35% too low, but no tested crystal was molecular or hydrogen-bonded."}, "notes": ["The indices and the reflectance, at normal incidence, hold well below the gap and above the vibrations, and the polarisability is by Clausius and Mossotti's relation. A single permittivity is a mean over directions, and the single index and the reflectance follow from the mean electronic permittivity. The principal indices are listed lowest first, and the birefringence is their spread.", "Tensors have x along a and y in the plane of a and b, and a Born tensor is that of the atom at its site's listed position, with a row for each direction of the field. An element's sites are numbered in the structure's order.", "The structure's stability wasn't tested in HSE06.", "The remaining notes are on the crystal's structure and ground state.", "The gap in r²SCAN is typically 20 to 30% too narrow, by our tests."], "values": {"electronic_permittivity": 2.67, "refractive_index": 1.64, "principal_refractive_indices": [1.617, 1.626, 1.663], "birefringence": 0.046, "reflectance_below_the_gap": 0.058, "electronic_polarisability_Å3_per_formula_unit": 17.6, "electronic_permittivity_tensor": [[2.76, -0.03, 0], [-0.03, 2.64, -0.02], [0, -0.02, 2.63]], "born_charges_e": [{"site": "Ca1", "mean": 2.44, "tensor": [[2.61, -0.02, 0.06], [-0.02, 2.23, -0.06], [0.07, -0.1, 2.48]]}, {"site": "Ca2", "mean": 2.45, "tensor": [[2.62, 0, 0.04], [-0.03, 2.5, -0.01], [0.05, -0.03, 2.23]]}, {"site": "H1", "mean": 0.58, "tensor": [[0.98, -0.12, -0.11], [-0.09, 0.39, -0.02], [-0.12, -0.01, 0.36]]}, {"site": "H2", "mean": 0.53, "tensor": [[0.77, 0.03, 0.08], [0.05, 0.41, -0.04], [0.06, -0.04, 0.4]]}, {"site": "B1", "mean": 2.34, "tensor": [[2.31, -0.25, -0.33], [-0.21, 2.33, 0.08], [-0.12, 0.07, 2.39]]}, {"site": "B2", "mean": 2.14, "tensor": [[2.42, -0.27, 0.11], [-0.35, 1.16, 0.07], [0.25, 0.14, 2.85]]}, {"site": "B3", "mean": 2.48, "tensor": [[2.56, -0.16, 0.25], [0.21, 2.52, -0.1], [0.15, -0.09, 2.36]]}, {"site": "B4", "mean": 2.13, "tensor": [[2.5, -0.15, -0.13], [-0.24, 2.82, -0.37], [-0.25, -0.4, 1.07]]}, {"site": "B5", "mean": 2.53, "tensor": [[2.43, 0.29, -0.01], [0.1, 2.49, 0.02], [-0.27, 0.07, 2.66]]}, {"site": "O1", "mean": -1.69, "tensor": [[-1.61, 0.07, 0.28], [0.09, -1.11, -0.39], [0.21, -0.32, -2.36]]}, {"site": "O2", "mean": -1.71, "tensor": [[-1.99, 0.45, 0.03], [0.43, -1.58, -0.19], [0.04, -0.19, -1.56]]}, {"site": "O3", "mean": -1.75, "tensor": [[-1.46, -0.09, 0.13], [-0.08, -0.98, 0.01], [0.06, -0.11, -2.8]]}, {"site": "O4", "mean": -1.73, "tensor": [[-1.44, -0.06, -0.01], [-0.11, -2.68, 0.36], [0.01, 0.4, -1.05]]}, {"site": "O5", "mean": -1.69, "tensor": [[-1.66, -0.23, 0.03], [-0.22, -2.34, 0.39], [0.13, 0.46, -1.07]]}, {"site": "O6", "mean": -1.68, "tensor": [[-2.0, 0.23, -0.27], [0.24, -1.05, 0.29], [-0.31, 0.21, -1.99]]}, {"site": "O7", "mean": -1.76, "tensor": [[-2.23, -0.12, -0.47], [-0.18, -1.6, -0.33], [-0.41, -0.3, -1.47]]}, {"site": "O8", "mean": -1.67, "tensor": [[-2.08, 0.38, 0.11], [0.41, -1.99, 0.03], [0.16, -0.06, -0.94]]}, {"site": "O9", "mean": -1.73, "tensor": [[-2.23, -0.09, 0.21], [-0.03, -1.43, 0.15], [0.28, 0.14, -1.55]]}, {"site": "O10", "mean": -1.08, "tensor": [[-1.32, 0.06, 0.02], [-0.03, -0.98, 0.11], [0.06, 0.11, -0.95]]}, {"site": "Cl", "mean": -1.13, "tensor": [[-1.19, 0.05, -0.03], [0.08, -1.11, 0.02], [-0.06, 0.03, -1.08]]}]}, "measured": ["Measured: refractive index 1.636 (hilgardite, triclinic, single crystal, at 589 nm).", "Measured: refractive index 1.636 (parahilgardite, at 589 nm, single listed value)."], "structure": {"cell": {"a": 6.272, "b": 6.464, "c": 6.563, "alpha": 74.04, "beta": 61.78, "gamma": 61.38}, "sites": [["Ca", "1a", 0, 0, 0], ["Ca", "1a", 0.1036, 0.5505, 0.5541], ["H", "1a", 0.6847, 0.5184, 1.0169], ["H", "1a", 0.9235, 0.4782, 0.0678], ["B", "1a", 0.0353, 0.0987, 0.5284], ["B", "1a", 0.3916, 0.997, 0.1326], ["B", "1a", 0.5037, 0.8779, 0.463], ["B", "1a", 0.6225, 0.4296, 0.5481], ["B", "1a", 0.6338, 0.0219, 0.6832], ["O", "1a", 0.1344, 0.0335, 0.2903], ["O", "1a", 0.2446, 0.0572, 0.5883], ["O", "1a", 0.4299, 0.9968, 0.9114], ["O", "1a", 0.469, 0.6551, 0.4997], ["O", "1a", 0.5208, 0.2694, 0.5897], ["O", "1a", 0.5857, 0.9441, 0.205], ["O", "1a", 0.7011, 0.8544, 0.5295], ["O", "1a", 0.8682, 0.3576, 0.5415], ["O", "1a", 0.8796, 0.969, 0.7006], ["O", "1a", 0.8769, 0.4339, 0.9694], ["Cl", "1a", 0.2901, 0.5296, 0.0806]], "relaxed_in": "r²SCAN", "starting_structure": "a measured one from the Crystallography Open Database"}, "ground_state": {"method": "r²SCAN", "program": "dft", "energy_above_hull_meV_per_atom": 0, "magnetic_order": "none"}, "run_times": {"this_property": ["HSE06 single point (20 atoms, 3×3×3 k-mesh): 18 s on 16 vCPUs (AMD EPYC).", "HSE06 DFPT permittivity and Born charges with their ground state (20 atoms, 3×3×3 k-mesh, further k-points of its own for the field's response): 65 s on 16 vCPUs (AMD EPYC).", "Together these used 22 vCPU-minutes."]}}